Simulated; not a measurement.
{"material": "amorphous SiO₂/largely crystalline HfO₂ with an oxide layer of 50% Nb and 50% Ta", "family": "dipole layers between amorphous silica and largely crystalline hafnia", "design": {"dopant": "Nb", "codopant": "Ta", "share": 50}, "added_cations_1e14_per_cm2": {"Nb": 3.63, "Ta": 3.63}, "method": "Learned potentials made this structure. NEP89 quenched the two films, and PET-MAD relaxed them, and then, with every mass set to 25 u, melted the middle of the stack at 5000 K, held it at 3200 K for 4.5 ps, cooled it to 1400 K in 9 ps and then to 100 K, and relaxed it. r²SCAN at 500 eV (PAW, Γ point, dipole correction) then relaxed it for up to 12 steps, towards 0.12 eV/Å. Atoms tagged 0 stayed where the potentials put them, and those tagged 2 moved as one body. The undoped stacks' and crystalline oxides' values were calculated beforehand in the DFT code, with the same PAW files. A threshold shift is the vacuum step of a blank, which is the same stack with a layer of HfO₂, less this stack's.", "check_against_measurements": "This method missed its check: for six elements, differences between mean shifts were 0.32 V off, where 0.25 was allowed and predicting no change gives 0.44. That supports a large change's direction, and not its size. The other quantities are unchecked. No measured shift was compared for Nb.", "limits": "There is no silicon channel, gate metal or fixed charge, and the layer was put at the interface by hand. The potentials have no explicit long-range electrostatics. PET-MAD's energies favour large dipoles more than r²SCAN's do, so it probably exaggerates differences between layers. The slab's free faces can set its gap. The melt's height is fixed by an assumed volume for each oxide, which the added thickness mostly repeats.", "note": "This is one small glass. Its step scatters from glass to glass by 0.6 to 1.2 V, depending on the layer, so only the mean of many is a prediction. A state's shares are as the DFT code divides it among the atoms, and another division would give other shares.", "zero_of_the_shifts": "The blank only adds HfO₂ to HfO₂, which should shift nothing, yet its vacuum step lies 0.26 ± 0.05 V from that of the stack with no layer, for an unknown cause. So the zero of these shifts is unsure by about that much, and those from the blank were mostly more negative than the measured ones. This layer's mean shift is negative from the blank and positive from the stack with no layer, so the calculation doesn't show which way it moves a threshold.", "threshold_shift_of_all_cells_V": {"mean": -0.201, "standard_error": 0.067, "cells": 128, "mean_from_the_stack_with_no_layer": 0.063}, "r2SCAN": {"vacuum_step_hafnia_less_silica_eV": -2.094, "slab_gap_eV": 3.084, "highest_filled_state_shares": {"O": 0.96, "Si": 0.03, "Hf": 0.0, "Nb": 0.01, "Ta": 0.0}, "lowest_empty_state_shares": {"O": 0.33, "Si": 0.0, "Hf": 0.05, "Nb": 0.6, "Ta": 0.01}, "threshold_shift_V": 0.535, "largest_force_left_eV_per_angstrom": 0.064, "dopants": {"Nb": {"effective_coordination_number": 5.3, "oxygen_bond_angstrom": 1.954, "share_of_its_oxygens_on_Si": 0.16, "share_of_its_oxygens_on_Hf": 0.53}, "Ta": {"effective_coordination_number": 4.88, "oxygen_bond_angstrom": 1.922, "share_of_its_oxygens_on_Si": 0.37, "share_of_its_oxygens_on_Hf": 0.21}}, "Si_O_Si_bridges": 41, "oxygens_on_one_Si": 14, "O_O_bonds": 0}, "structure_from_the_learned_potentials": {"cell_angstrom": [10.5, 10.5, 30.0], "elements": "O O Si O O O O Si Si O O Si O O O Si O O Si Si Si O O Si O O O Si O O Si Si O O O O O Si Si O O O Si Si O O Si O O Si O O O O O O O O O Si O Si Si O O O O Si Si O O Si O Hf O Hf O Hf Hf O O Hf Hf O O O O Hf O O O O O O O Hf O Hf O Hf O Hf O O Hf O O Hf O O O Hf O Hf O O O O O Hf O O O Hf O O O O Hf Hf O Hf Hf Hf O O O Hf O O O O O Hf Nb O O O Ta Ta O O O Ta O O O O O Ta O O O O O O O O Nb Nb Nb O", "tags": "0111010001010011100100100000110011000100101011101110101000011010111101111122111211212222112221121111121221112222222211111211121212211212222112221111111111111111111111111111", "positions_angstrom": [[2.293, 9.936, 7.308], [8.274, 0.211, 10.094], [4.604, 8.168, 11.659], [3.128, 4.7, 11.092], [10.026, 10.475, 7.513], [0.259, 8.524, 11.966], [7.614, 9.796, 6.204], [3.198, 8.731, 6.714], [0.568, 2.601, 8.781], [8.07, 7.303, 13.928], [9.346, 1.275, 5.416], [3.064, 9.418, 13.738], [1.461, 1.271, 8.789], [9.196, 4.045, 5.548], [8.348, 2.606, 14.468], [6.317, 7.037, 9.74], [6.011, 8.385, 12.446], [6.15, 9.936, 8.36], [1.002, 10.329, 8.208], [8.82, 5.503, 17.676], [3.392, 6.002, 7.59], [3.493, 7.612, 7.867], [0.287, 6.783, 14.972], [0.441, 7.893, 5.914], [5.853, 1.203, 6.398], [0.282, 7.858, 7.555], [1.754, 5.787, 7.656], [6.083, 5.442, 6.856], [7.337, 8.341, 9.829], [5.723, 0.261, 10.662], [0.398, 6.431, 8.366], [9.341, 2.633, 6.337], [5.764, 2.7, 11.596], [3.805, 2.412, 9.983], [2.081, 8.043, 5.642], [0.166, 2.857, 7.239], [4.703, 9.292, 6.232], [3.115, 3.859, 9.724], [6.062, 10.117, 6.744], [10.09, 9.16, 5.332], [9.442, 4.206, 16.907], [6.029, 2.026, 8.859], [2.74, 6.093, 11.77], [9.2, 10.286, 6.108], [0.968, 9.368, 9.557], [1.536, 3.746, 9.353], [0.151, 9.847, 12.929], [9.614, 5.577, 7.77], [10.237, 0.558, 11.924], [5.313, 1.83, 10.299], [9.857, 2.306, 9.827], [6.267, 6.156, 8.298], [4.136, 6.712, 12.299], [4.55, 5.86, 6.389], [4.063, 10.346, 14.655], [10.116, 6.56, 5.402], [7.469, 5.895, 6.082], [5.995, 3.833, 6.859], [8.076, 2.392, 7.317], [6.886, 9.92, 9.789], [3.587, 9.307, 12.194], [9.087, 5.544, 6.193], [9.185, 1.291, 10.908], [3.85, 4.76, 8.56], [1.616, 10.128, 13.618], [2.295, 7.316, 10.784], [4.896, 7.863, 10.088], [0.885, 8.1, 10.549], [6.465, 2.39, 7.342], [6.636, 6.152, 11.046], [0.098, 6.816, 9.883], [1.17, 5.57, 14.378], [6.423, 9.854, 20.953], [4.683, 0.546, 20.514], [4.737, 0.525, 22.658], [8.229, 1.787, 24.237], [0.274, 4.206, 14.498], [1.273, 5.68, 20.378], [2.795, 3.111, 18.714], [6.475, 2.938, 24.666], [10.17, 9.069, 17.061], [2.786, 8.473, 19.044], [9.975, 4.373, 23.135], [9.952, 4.932, 21.018], [4.736, 5.775, 22.653], [9.982, 0.496, 24.611], [1.226, 0.53, 22.654], [4.731, 7.034, 24.234], [7.712, 4.881, 18.778], [3.084, 7.304, 17.424], [9.985, 8.188, 24.664], [8.232, 8.503, 22.851], [4.734, 8.502, 22.846], [10.143, 1.921, 20.778], [5.536, 1.446, 18.85], [4.73, 1.787, 24.237], [6.575, 4.623, 20.987], [4.662, 5.632, 20.542], [6.538, 2.024, 20.979], [0.933, 0.324, 17.054], [6.595, 9.72, 17.39], [1.227, 1.788, 24.236], [2.954, 9.854, 20.953], [1.226, 3.254, 22.844], [1.228, 7.038, 24.231], [2.912, 4.55, 21.047], [5.997, 6.934, 19.774], [8.252, 5.899, 20.482], [6.486, 0.497, 24.609], [4.729, 3.249, 22.842], [2.978, 5.745, 24.596], [9.982, 9.625, 23.138], [8.225, 5.78, 22.654], [2.978, 4.368, 23.132], [8.226, 3.253, 22.846], [1.221, 5.778, 22.651], [0.741, 1.722, 15.637], [3.063, 1.84, 20.319], [8.317, 10.186, 18.972], [9.931, 8.588, 19.117], [3.259, 6.949, 20.234], [2.979, 8.185, 24.662], [3.575, 2.647, 16.902], [6.597, 8.768, 19.277], [0.996, 7.623, 19.888], [6.48, 5.745, 24.61], [9.99, 9.854, 20.945], [6.479, 8.187, 24.668], [9.332, 7.946, 15.364], [6.485, 9.62, 23.14], [8.237, 0.53, 22.656], [1.229, 0.768, 20.498], [8.486, 0.923, 20.643], [6.478, 4.372, 23.137], [8.302, 7.866, 20.118], [9.977, 2.939, 24.664], [2.979, 0.496, 24.605], [8.231, 7.035, 24.238], [2.978, 2.937, 24.662], [5.052, 8.322, 16.131], [1.257, 1.756, 18.45], [1.231, 8.505, 22.84], [9.976, 5.746, 24.606], [2.982, 9.621, 23.137], [5.165, 3.314, 16.172], [1.129, 9.866, 18.971], [9.686, 9.555, 14.186], [1.643, 4.647, 18.746], [4.686, 10.082, 16.428], [7.019, 3.042, 13.012], [4.837, 5.1, 16.51], [9.734, 6.281, 18.809], [8.105, 2.175, 19.011], [3.892, 6.73, 15.758], [2.535, 5.45, 15.235], [1.569, 5.817, 12.835], [8.279, 2.195, 11.877], [5.865, 1.121, 16.132], [3.004, 7.98, 14.504], [9.819, 2.944, 15.53], [7.403, 4.786, 13.006], [5.564, 3.11, 14.358], [6.677, 3.076, 17.306], [8.993, 1.246, 16.678], [8.345, 6.704, 16.721], [4.738, 4.038, 19.186], [2.851, 10.14, 17.07], [5.425, 6.382, 14.446], [6.496, 3.18, 19.47], [7.368, 1.04, 17.493], [6.608, 6.651, 13.057], [4.616, 9.456, 19.026]]}, "structure_after_r2SCAN": {"cell_angstrom": [10.5, 10.5, 30.0], "elements": "O O Si O O O O Si Si O O Si O O O Si O O Si Si Si O O Si O O O Si O O Si Si O O O O O Si Si O O O Si Si O O Si O O Si O O O O O O O O O Si O Si Si O O O O Si Si O O Si O Hf O Hf O Hf Hf O O Hf Hf O O O O Hf O O O O O O O Hf O Hf O Hf O Hf O O Hf O O Hf O O O Hf O Hf O O O O O Hf O O O Hf O O O O Hf Hf O Hf Hf Hf O O O Hf O O O O O Hf Nb O O O Ta Ta O O O Ta O O O O O Ta O O O O O O O O Nb Nb Nb O", "tags": "0111010001010011100100100000110011000100101011101110101000011010111101111122111211212222112221121111121221112222222211111211121212211212222112221111111111111111111111111111", "positions_angstrom": [[2.293, 9.936, 7.308], [8.298, 0.209, 10.065], [4.629, 8.165, 11.596], [3.168, 4.678, 11.076], [10.026, 10.475, 7.513], [0.343, 8.52, 11.954], [7.614, 9.796, 6.204], [3.198, 8.731, 6.714], [0.568, 2.601, 8.781], [8.135, 7.34, 13.828], [9.346, 1.275, 5.416], [3.115, 9.441, 13.635], [1.461, 1.271, 8.789], [9.196, 4.045, 5.548], [8.393, 2.662, 14.407], [6.345, 7.055, 9.699], [6.024, 8.395, 12.402], [6.15, 9.936, 8.36], [1.002, 10.329, 8.208], [8.948, 5.513, 17.54], [3.392, 6.002, 7.59], [3.493, 7.612, 7.867], [0.333, 6.782, 14.894], [0.441, 7.893, 5.914], [5.853, 1.203, 6.398], [0.282, 7.858, 7.555], [1.754, 5.787, 7.656], [6.083, 5.442, 6.856], [7.369, 8.349, 9.799], [5.742, 0.261, 10.659], [0.398, 6.431, 8.366], [9.341, 2.633, 6.337], [5.774, 2.726, 11.556], [3.801, 2.386, 9.97], [2.081, 8.043, 5.642], [0.166, 2.857, 7.239], [4.703, 9.292, 6.232], [3.122, 3.838, 9.709], [6.062, 10.117, 6.744], [10.09, 9.16, 5.332], [9.591, 4.228, 16.786], [6.029, 2.026, 8.859], [2.769, 6.097, 11.684], [9.2, 10.286, 6.108], [0.971, 9.369, 9.548], [1.541, 3.741, 9.355], [0.216, 9.867, 12.869], [9.614, 5.577, 7.77], [10.284, 0.564, 11.862], [5.313, 1.823, 10.286], [9.85, 2.329, 9.815], [6.267, 6.156, 8.298], [4.15, 6.721, 12.238], [4.55, 5.86, 6.389], [4.185, 10.367, 14.474], [10.116, 6.56, 5.402], [7.469, 5.895, 6.082], [5.995, 3.833, 6.859], [8.076, 2.392, 7.317], [6.904, 9.926, 9.776], [3.586, 9.301, 12.083], [9.087, 5.544, 6.193], [9.204, 1.288, 10.875], [3.85, 4.76, 8.56], [1.674, 10.172, 13.569], [2.329, 7.293, 10.667], [4.928, 7.87, 10.033], [0.911, 8.088, 10.514], [6.465, 2.39, 7.342], [6.662, 6.166, 11.002], [0.077, 6.819, 9.882], [1.226, 5.585, 14.277], [6.604, 9.839, 20.81], [4.864, 0.546, 20.373], [4.914, 0.52, 22.51], [8.406, 1.782, 24.089], [0.353, 4.208, 14.359], [1.452, 5.683, 20.248], [2.934, 3.121, 18.626], [6.652, 2.933, 24.518], [10.297, 9.075, 16.936], [2.943, 8.469, 18.964], [10.152, 4.368, 22.987], [10.123, 4.936, 20.87], [4.913, 5.77, 22.505], [10.159, 0.491, 24.464], [1.403, 0.525, 22.506], [4.908, 7.029, 24.087], [7.869, 4.872, 18.655], [3.2, 7.332, 17.335], [10.162, 8.183, 24.516], [8.409, 8.498, 22.703], [4.911, 8.497, 22.698], [10.303, 1.891, 20.653], [5.74, 1.418, 18.719], [4.907, 1.782, 24.09], [6.752, 4.627, 20.848], [4.834, 5.62, 20.392], [6.7, 2.027, 20.857], [1.086, 0.34, 16.917], [6.719, 9.713, 17.22], [1.404, 1.783, 24.088], [3.112, 9.84, 20.829], [1.403, 3.249, 22.697], [1.405, 7.033, 24.083], [3.085, 4.515, 20.89], [6.15, 6.92, 19.613], [8.425, 5.911, 20.343], [6.663, 0.492, 24.461], [4.906, 3.244, 22.695], [3.155, 5.74, 24.449], [10.159, 9.62, 22.99], [8.402, 5.775, 22.506], [3.154, 4.363, 22.984], [8.403, 3.248, 22.699], [1.398, 5.773, 22.503], [0.862, 1.758, 15.547], [3.238, 1.813, 20.192], [8.441, 10.179, 18.815], [10.089, 8.572, 18.968], [3.41, 6.932, 20.138], [3.156, 8.18, 24.515], [3.71, 2.626, 16.834], [6.739, 8.758, 19.114], [1.145, 7.613, 19.767], [6.657, 5.74, 24.462], [10.153, 9.838, 20.789], [6.656, 8.182, 24.52], [9.4, 7.967, 15.27], [6.662, 9.615, 22.992], [8.414, 0.525, 22.508], [1.391, 0.75, 20.35], [8.639, 0.904, 20.49], [6.655, 4.367, 22.989], [8.449, 7.871, 19.978], [10.154, 2.934, 24.516], [3.156, 0.491, 24.457], [8.408, 7.03, 24.091], [3.155, 2.932, 24.514], [5.156, 8.325, 15.991], [1.414, 1.748, 18.347], [1.408, 8.5, 22.693], [10.153, 5.741, 24.459], [3.159, 9.616, 22.99], [5.266, 3.364, 16.111], [1.294, 9.845, 18.82], [9.742, 9.588, 14.118], [1.789, 4.663, 18.61], [4.812, 10.1, 16.237], [7.048, 3.064, 12.955], [4.896, 5.133, 16.465], [9.87, 6.303, 18.652], [8.282, 2.18, 18.882], [3.968, 6.75, 15.647], [2.603, 5.478, 15.118], [1.581, 5.867, 12.736], [8.291, 2.166, 11.853], [6.0, 1.14, 15.991], [3.054, 8.025, 14.427], [9.912, 2.956, 15.41], [7.465, 4.797, 12.918], [5.595, 3.169, 14.298], [6.817, 3.092, 17.19], [9.092, 1.259, 16.535], [8.408, 6.705, 16.61], [4.909, 4.012, 19.06], [3.004, 10.198, 16.902], [5.477, 6.358, 14.359], [6.688, 3.192, 19.336], [7.48, 1.033, 17.359], [6.674, 6.662, 12.975], [4.772, 9.456, 18.926]]}, "run_times": ["melt and quench of 2 cells with the learned potential PET-MAD, 64 runs (172 atoms): 2,566 to 5,999 s each on 4 vCPUs (AMD EPYC, Intel Xeon).", "r²SCAN relaxation, 128 runs (172 atoms): 135 to 1,030 s each on 16 vCPUs (AMD EPYC, Intel Xeon).", "HSE06 single point, 4 runs (172 atoms): 442 to 1,088 s each on 16 vCPUs (AMD EPYC, Intel Xeon)."]}